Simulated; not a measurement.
{"material": "amorphous SrTiO₃ on monolayer WS₂", "family": "amorphous insulators on monolayer channels", "design": {"channel": "WS2", "host": "Ti", "guest": "Sr", "share": 0.5, "nitrogen": 0}, "what": "one cell of amorphous SrTiO₃", "formula": "Sr21Ti21O63", "method": "Quenched from the melt with the learned potential PET-MAD, which also gave the vibrations, and relaxed with its cell in r²SCAN (our DFT code). The gap with vibrations is from one snapshot, so its difference from the gap at rest is noisy. A gap is at Γ. It passes over one filled level for every 20 anions, and up to as many empty ones that are spread over fewer than ten atoms. The optical permittivity is from r²SCAN in VASP.", "check_against_measurements": {"summary": "This method failed its check, against 20 barriers for holes by photoemission on MoS₂ and WS₂ of one or more layers. A change of insulator was 1.31 eV off (root mean square), where 0.5 was allowed and predicting no change gives 1.28. The values were 1.0 eV off, and the worst, one each of TiO₂ and ZnO, 2.5 eV. Three changes of channel on silica were 0.95 eV off, against 0.57. Six conduction edges by internal photoemission were from 0.4 eV too low to 1.4 eV too high. These figures are from before hydrogen was tethered to the anions in the melt. The channel's gap, which the barrier for electrons subtracts, is unchecked, as are the density, the permittivity and the bonds.", "properties": {}}, "caveats": ["By our own rule, a cell is partly crystallised if its cations' strongest Bragg peak is over half a perfect crystal's. Glassy ones have 0.15 to 0.4 of it, and some lie between.", "The hybrid's gaps of these glasses can miss those of real films by about 2 eV either way. Silica's is 9.9 eV against a measured 8.9 (Afanas'ev and Stesmans, 2000)."], "quench_ps": 13.8, "partly_crystallised": false, "density_g_cm3": 3.766, "optical_permittivity_zz": 3.413, "gap_ev": {"r2scan": 3.675, "hse06": 4.899, "dielectric_dependent_pbe0": 6.089, "dielectric_dependent_pbe0_with_vibrations": 5.551}, "cations": {"Sr": {"anions_around": 6.524, "median_bond_angstrom": 2.565}, "Ti": {"anions_around": 4.905, "median_bond_angstrom": 1.894}}, "largest_force_left_ev_angstrom": 0.044, "structure_from_learned_potential": {"lattice_angstrom": [[11.908, 0.0, 0.0], [0.0, 11.908, 0.0], [0.0, 0.0, 11.908]], "sites_fractional": [["O", 0.8799, 0.1399, 0.0166], ["Sr", 0.1645, 0.0893, 0.7087], ["Sr", 0.2434, 0.9653, 0.0067], ["Ti", 0.3163, 0.8785, 0.5246], ["Sr", 0.9394, 0.0859, 0.2079], ["O", 0.9772, 0.7712, 0.717], ["O", 0.2482, 0.2858, 0.7689], ["Sr", 0.8227, 0.1805, 0.6969], ["O", 0.6932, 0.0488, 0.8], ["O", 0.0226, 0.3251, 0.0232], ["Sr", 0.1238, 0.5134, 0.0035], ["O", 0.7808, 0.3863, 0.6686], ["O", 0.8006, 0.8442, 0.9054], ["Sr", 0.5526, 0.3969, 0.6694], ["O", 0.4573, 0.3051, 0.9681], ["O", 0.4345, 0.8448, 0.1544], ["O", 0.2604, 0.0142, 0.5383], ["O", 0.832, 0.6912, 0.116], ["O", 0.2929, 0.451, 0.3233], ["Sr", 0.0967, 0.704, 0.5412], ["O", 0.9838, 0.921, 0.302], ["O", 0.7378, 0.1143, 0.2721], ["Sr", 0.4556, 0.2983, 0.3579], ["O", 0.0144, 0.55, 0.1896], ["O", 0.2273, 0.8099, 0.4215], ["O", 0.2589, 0.7988, 0.6492], ["O", 0.6171, 0.0181, 0.0144], ["Ti", 0.6736, 0.1591, 0.4583], ["O", 0.2686, 0.7923, 0.9025], ["O", 0.4492, 0.401, 0.1752], ["O", 0.5459, 0.8682, 0.8382], ["Ti", 0.7974, 0.4439, 0.804], ["Ti", 0.837, 0.6826, 0.6021], ["Ti", 0.5505, 0.9457, 0.4443], ["O", 0.4922, 0.2333, 0.7653], ["O", 0.9363, 0.0071, 0.7793], ["O", 0.3416, 0.0703, 0.8062], ["O", 0.5341, 0.0994, 0.3971], ["Ti", 0.9864, 0.6128, 0.7984], ["O", 0.4145, 0.1768, 0.1936], ["Sr", 0.5121, 0.0463, 0.6926], ["Ti", 0.3338, 0.5403, 0.4395], ["O", 0.5161, 0.6076, 0.1596], ["O", 0.9472, 0.5748, 0.6265], ["O", 0.6514, 0.4486, 0.8411], ["O", 0.2176, 0.859, 0.1948], ["Ti", 0.8739, 0.866, 0.7647], ["Sr", 0.8037, 0.4477, 0.4727], ["O", 0.296, 0.5939, 0.0911], ["Ti", 0.1481, 0.2192, 0.0341], ["Ti", 0.7998, 0.6886, 0.9565], ["Sr", 0.6317, 0.2083, 0.9224], ["O", 0.6563, 0.6674, 0.9629], ["O", 0.2202, 0.5425, 0.535], ["Ti", 0.9833, 0.2297, 0.4808], ["Ti", 0.8717, 0.3093, 0.0279], ["O", 0.9766, 0.6657, 0.9424], ["Sr", 0.095, 0.3725, 0.2743], ["O", 0.2935, 0.1742, 0.994], ["O", 0.0154, 0.9385, 0.0234], ["Ti", 0.8647, 0.5483, 0.1658], ["Ti", 0.9692, 0.0455, 0.9349], ["O", 0.4576, 0.4713, 0.4914], ["O", 0.0661, 0.1755, 0.3691], ["O", 0.38, 0.6567, 0.3296], ["Ti", 0.6613, 0.9388, 0.8986], ["Sr", 0.1713, 0.0058, 0.3382], ["O", 0.8368, 0.1726, 0.4816], ["O", 0.4015, 0.919, 0.3665], ["Sr", 0.4511, 0.7244, 0.9883], ["O", 0.1301, 0.1273, 0.1452], ["O", 0.6255, 0.2269, 0.5773], ["Sr", 0.5435, 0.0177, 0.1974], ["Sr", 0.0256, 0.7827, 0.1615], ["Ti", 0.7417, 0.2613, 0.2381], ["Sr", 0.8286, 0.915, 0.4239], ["Sr", 0.6185, 0.6579, 0.3274], ["Sr", 0.5755, 0.7251, 0.6976], ["O", 0.9941, 0.378, 0.4587], ["O", 0.9735, 0.4638, 0.8219], ["O", 0.0269, 0.2124, 0.625], ["Ti", 0.3596, 0.2177, 0.843], ["Sr", 0.1094, 0.4117, 0.6625], ["O", 0.8268, 0.4694, 0.0344], ["O", 0.8134, 0.619, 0.8043], ["Ti", 0.2716, 0.7098, 0.7789], ["O", 0.8963, 0.7366, 0.478], ["O", 0.6655, 0.3071, 0.3655], ["O", 0.2257, 0.345, 0.1021], ["O", 0.4072, 0.6456, 0.7839], ["Sr", 0.6032, 0.4679, 0.0386], ["O", 0.0971, 0.1211, 0.9086], ["O", 0.8874, 0.2996, 0.207], ["O", 0.7707, 0.8286, 0.6619], ["O", 0.4792, 0.8736, 0.5667], ["Ti", 0.3832, 0.5442, 0.1983], ["O", 0.82, 0.2998, 0.8799], ["O", 0.7705, 0.525, 0.2809], ["Ti", 0.3756, 0.2829, 0.0953], ["Ti", 0.3414, 0.8107, 0.2665], ["O", 0.1477, 0.6073, 0.7792], ["O", 0.672, 0.0098, 0.5249], ["O", 0.7053, 0.618, 0.557], ["O", 0.6972, 0.2888, 0.0962], ["O", 0.6337, 0.8626, 0.352]]}, "structure_after_r2scan": {"lattice_angstrom": [[11.67, 0.092, 0.043], [0.092, 12.049, 0.034], [0.043, 0.034, 12.084]], "sites_fractional": [["O", 0.8746, 0.1485, 0.9975], ["Sr", 0.1795, 0.1103, 0.6973], ["Sr", 0.2396, 0.9757, 0.9891], ["Ti", 0.3156, 0.8795, 0.524], ["Sr", 0.9413, 0.0783, 0.1824], ["O", 0.9487, 0.784, 0.7351], ["O", 0.3135, 0.2746, 0.7482], ["Sr", 0.8135, 0.1922, 0.6955], ["O", 0.7141, 0.9924, 0.8315], ["O", 0.019, 0.3296, 0.0057], ["Sr", 0.1207, 0.5137, 0.9973], ["O", 0.8213, 0.3926, 0.6687], ["O", 0.8236, 0.8392, 0.9215], ["Sr", 0.4986, 0.3709, 0.6844], ["O", 0.4779, 0.2826, 0.9658], ["O", 0.4686, 0.8165, 0.1861], ["O", 0.24, 0.0065, 0.5341], ["O", 0.8428, 0.6925, 0.132], ["O", 0.2905, 0.4413, 0.3167], ["Sr", 0.0954, 0.7176, 0.5413], ["O", 0.9929, 0.9226, 0.2855], ["O", 0.7442, 0.1101, 0.2602], ["Sr", 0.4505, 0.2999, 0.3489], ["O", 0.0227, 0.5383, 0.1875], ["O", 0.237, 0.8031, 0.4177], ["O", 0.2632, 0.7947, 0.6469], ["O", 0.6094, 0.9825, 0.0354], ["Ti", 0.6688, 0.1707, 0.4658], ["O", 0.259, 0.7977, 0.9025], ["O", 0.4448, 0.3926, 0.1632], ["O", 0.5377, 0.8418, 0.8554], ["Ti", 0.7951, 0.4526, 0.7989], ["Ti", 0.8323, 0.7101, 0.6086], ["Ti", 0.551, 0.9571, 0.4521], ["O", 0.5372, 0.1847, 0.7811], ["O", 0.9336, 0.0204, 0.7707], ["O", 0.3479, 0.0504, 0.8111], ["O", 0.5318, 0.1107, 0.4026], ["Ti", 0.9835, 0.6305, 0.7977], ["O", 0.4074, 0.173, 0.1907], ["Sr", 0.536, 0.9914, 0.7203], ["Ti", 0.3215, 0.5313, 0.4328], ["O", 0.5139, 0.5901, 0.1369], ["O", 0.9488, 0.6014, 0.6379], ["O", 0.6366, 0.4756, 0.8061], ["O", 0.2405, 0.8607, 0.1869], ["Ti", 0.8412, 0.892, 0.7741], ["Sr", 0.7659, 0.4555, 0.4764], ["O", 0.2862, 0.5928, 0.0935], ["Ti", 0.1486, 0.2262, 0.0232], ["Ti", 0.8178, 0.6924, 0.9707], ["Sr", 0.6565, 0.1587, 0.9466], ["O", 0.6617, 0.7289, 0.0039], ["O", 0.195, 0.5422, 0.515], ["Ti", 0.9765, 0.2295, 0.475], ["Ti", 0.8667, 0.3196, 0.0269], ["O", 0.981, 0.6726, 0.9525], ["Sr", 0.0956, 0.3639, 0.2701], ["O", 0.2968, 0.1744, 0.9835], ["O", 0.0214, 0.9535, 0.0145], ["Ti", 0.8699, 0.5465, 0.1742], ["Ti", 0.9714, 0.0553, 0.9196], ["O", 0.4327, 0.4517, 0.4992], ["O", 0.0689, 0.177, 0.3689], ["O", 0.3746, 0.6426, 0.3214], ["Ti", 0.6551, 0.8824, 0.9381], ["Sr", 0.1771, 0.008, 0.3304], ["O", 0.8347, 0.1585, 0.4816], ["O", 0.4008, 0.9269, 0.368], ["Sr", 0.4305, 0.7244, 0.0018], ["O", 0.1295, 0.1393, 0.1361], ["O", 0.6371, 0.2598, 0.5739], ["Sr", 0.5358, 0.0143, 0.2126], ["Sr", 0.0426, 0.7856, 0.1483], ["Ti", 0.7454, 0.2557, 0.2344], ["Sr", 0.8356, 0.9416, 0.4148], ["Sr", 0.6455, 0.7091, 0.2318], ["Sr", 0.5941, 0.673, 0.74], ["O", 0.967, 0.3753, 0.4477], ["O", 0.9678, 0.4807, 0.8231], ["O", 0.0254, 0.2234, 0.6173], ["Ti", 0.3921, 0.1908, 0.8439], ["Sr", 0.058, 0.4285, 0.6371], ["O", 0.8205, 0.476, 0.0433], ["O", 0.8013, 0.6231, 0.832], ["Ti", 0.27, 0.7152, 0.782], ["O", 0.8958, 0.7702, 0.4905], ["O", 0.6661, 0.3031, 0.3583], ["O", 0.2278, 0.346, 0.0866], ["O", 0.3975, 0.6363, 0.8042], ["Sr", 0.5962, 0.4469, 0.0156], ["O", 0.0998, 0.1329, 0.8947], ["O", 0.8929, 0.2947, 0.1931], ["O", 0.7407, 0.8299, 0.6784], ["O", 0.4747, 0.882, 0.5651], ["Ti", 0.3807, 0.5378, 0.1925], ["O", 0.795, 0.3191, 0.8843], ["O", 0.7731, 0.5351, 0.2869], ["Ti", 0.3794, 0.2746, 0.0867], ["Ti", 0.3486, 0.805, 0.2792], ["O", 0.1428, 0.6202, 0.7805], ["O", 0.665, 0.0247, 0.5391], ["O", 0.7132, 0.6243, 0.5769], ["O", 0.6958, 0.2856, 0.0964], ["O", 0.6415, 0.8841, 0.3567]]}, "run_times": ["r²SCAN and HSE06 on the channel in our DFT code, 2 runs (3 to 12 atoms): 22 to 28 s each on 16 vCPUs (AMD EPYC, Intel Xeon).", "melt, quench and vibrations of the glass with PET-MAD, 6 runs (105 atoms): 3,037 to 3,179 s each on 4 vCPUs (AMD EPYC).", "r²SCAN relaxation of the glass in our DFT code, 6 runs (105 atoms): 158 to 1,038 s each on 16 vCPUs (AMD EPYC, Intel Xeon).", "levels of the glass in our DFT code, once with HSE06 and twice with dielectric-dependent PBE0, 6 runs (105 atoms): 430 to 1,844 s each on 16 vCPUs (AMD EPYC, Intel Xeon).", "melt and quench of the film with PET-MAD, 16 runs (127 atoms): 1,414 to 2,764 s each on 4 vCPUs (AMD EPYC, Intel Xeon).", "relaxation of the sheet on the film with PET-MAD and D3, 16 runs (163 atoms): 468 to 763 s each on 4 vCPUs (AMD EPYC).", "r²SCAN+rVV10 relaxation of the stack in our DFT code, 16 runs (163 atoms): 71 to 188 s each on 16 vCPUs (AMD EPYC, Intel Xeon)."]}